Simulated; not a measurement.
{"formula": "CsNaPdSb2", "space_group": "Cmcm", "property": "band gap", "method": {"name": "HSE06, without phonons or spin–orbit coupling, but for the values that name the coupling", "program": "dft", "known_error": "In our tests on nine compounds of Pd, Pt or Ir without moments, none an oxide, fluoride or chloride, HSE06 missed the measured gap by 0.3 eV on average, either way."}, "notes": ["HSE06's band edges were sought on its k-mesh, at points where the ground state's bands lie at or near their edges, and where its own levels pointed to a narrower gap. So a place that symmetry doesn't fix is usually taken from those bands, and is only rough.", "The change that spin–orbit coupling makes to the gap is from HSE06 made self-consistent with it.", "Coordinates of k are in the reciprocal axes of the conventional cell."], "structure": {"cell": {"a": 7.445, "b": 13.508, "c": 6.239}, "sites": [["Cs", "4c", 0, 0.3972, 0.25], ["Na", "4c", 0, 0.8105, 0.25], ["Pd", "4a", 0, 0, 0], ["Sb", "8g", 0.187, 0.1227, 0.25]], "relaxed_in": "r²SCAN+rVV10", "starting_structure": "a calculated one, made by putting other elements into a structure from the Materials Project or the Crystallography Open Database and relaxing it with the learned potential PET-OMat"}, "values": {"band_gap_eV": 1.06, "gap_type": "indirect, but nearly direct", "valence_top_at": "near k = (0, 1, 0.44)", "conduction_bottom_at": "zone-boundary point k = (0.5, 0.5, 0)", "least_direct_gap_eV": 1.08, "least_direct_gap_at": "near k = (0, 1, 0.44)", "band_gap_with_spin_orbit_eV": 1.04, "gap_type_with_spin_orbit": "indirect", "least_direct_gap_with_spin_orbit_eV": 1.08}, "ground_state": {"method": "r²SCAN+rVV10", "program": "dft", "energy_above_hull_meV_per_atom": 6, "band_gap_eV": 0.78, "band_gap_with_spin_orbit_eV": 0.77, "magnetic_order": "none"}, "run_times": {"this_property": ["HSE06 single point with band energies, 2 runs (10 atoms): 18 s (3×3×3 k-mesh, bands at 3 k-points) and 38 s (48 k-points, bands at 8 k-points) on 16 vCPUs (Intel Xeon).", "HSE06+SOC single point with band energies (10 atoms, 3×3×3 k-mesh, bands at 3 k-points): 2.1 min on 32 vCPUs (Intel Xeon).", "Together these used 83 vCPU-minutes."]}}